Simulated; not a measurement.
{"formula": "Rb5EuMo4O16", "space_group": "P2/m", "property": "electric field gradients and quadrupole couplings", "method": {"name": "r²SCAN", "program": "dft", "known_error": "In our tests on 74 crystals, none a known magnet or with a U, 83 quadrupole couplings lay typically 10% from the measured ones, but small ones can be far off, and in four salts with nearly degenerate d orbitals Fe's Mössbauer splittings were mostly 1.6 to 3 times too large."}, "notes": ["The gradients are for atoms at rest. Vzz is the tensor's principal value of largest size. A coupling is the size of eQVzz/h, for the isotope's tabulated quadrupole moment Q (Stone, IAEA, INDC(NDS)-0833, 2021). A site's number counts its element's sites in the structure's order.", "Spin–orbit coupling is left out, which can move the gradients at and beside Eu. In our tests it moved some heavy elements' by next to nothing, and Bi's in Bi₂Se₃ by over half.", "The gradients are those of the magnetic state, whose order, uneven filling of the orbitals or slight distortion can give a site a gradient or an asymmetry that the structure's symmetry forbids. Where it makes a site's atoms differ, the largest is given. An NQR line leaves out the hyperfine field of that order, which would split it.", "The remaining notes are on the crystal's structure and ground state.", "r²SCAN puts Eu's filled 4f levels too high, which narrows the gap of a compound of divalent Eu or closes it, and its volume can be 5% too small. It also binds trivalent Eu too weakly, by about 0.6 eV for each Eu atom beyond its usual error, in our test against measurement.", "Beside the open 4f shell of trivalent Ce, Eu or Yb, the gap in r²SCAN usually opens at the 4f levels, and was 4 to 8 times too narrow in our tests on five oxides.", "r²SCAN can choose the wrong magnetic order, or give one to a crystal that really has none."], "caution": "Some of these results are doubtful; see the notes after them.", "structure": {"cell": {"a": 8.059, "b": 6.142, "c": 9.877, "beta": 107.04}, "sites": [["Rb", "1a", 0, 0, 0], ["Rb", "2m", 0.4136, 0, 0.8085], ["Rb", "2n", 0.1441, 0.5, 0.7068], ["Eu", "1h", 0.5, 0.5, 0.5], ["Mo", "2m", 0.1996, 0, 0.4054], ["Mo", "2n", 0.2907, 0.5, 0.1019], ["O", "2m", 0.0279, 0, 0.6588], ["O", "2m", 0.2791, 0, 0.261], ["O", "2n", 0.1025, 0.5, 0.1555], ["O", "2n", 0.4769, 0.5, 0.2614], ["O", "4o", 0.2845, 0.2417, 0.5055], ["O", "4o", 0.295, 0.2711, -0.0034]], "relaxed_in": "r²SCAN", "starting_structure": "a guess, made by putting other elements into another crystal's structure, and relaxing or resizing it with learned potentials"}, "values": {"sites": {"Rb1": {"Vzz_1e21_V_per_m2": -6.97, "asymmetry": 0.26, "Vzz_axis": "at 41° to its shortest bond (to O)", "isotope": "87Rb", "quadrupole_coupling_size_MHz": 22.5, "highest_NQR_line_MHz": 11.4}, "Rb2": {"Vzz_1e21_V_per_m2": -4.89, "asymmetry": 0.38, "Vzz_axis": "towards a neighbouring O", "isotope": "87Rb", "quadrupole_coupling_size_MHz": 15.8, "highest_NQR_line_MHz": 8.09}, "Rb3": {"Vzz_1e21_V_per_m2": -7.31, "asymmetry": 0.32, "Vzz_axis": "towards a neighbouring O", "isotope": "87Rb", "quadrupole_coupling_size_MHz": 23.6, "highest_NQR_line_MHz": 12.0}, "Eu": {"Vzz_1e21_V_per_m2": null}, "Mo1": {"Vzz_1e21_V_per_m2": 5.73, "asymmetry": 0.54, "isotope": "95Mo", "quadrupole_coupling_size_MHz": 3.05, "highest_NQR_line_MHz": 0.869}, "Mo2": {"Vzz_1e21_V_per_m2": -3.01, "asymmetry": 0.09, "isotope": "95Mo", "quadrupole_coupling_size_MHz": 1.6, "highest_NQR_line_MHz": 0.479}, "O1": {"Vzz_1e21_V_per_m2": -1.55, "asymmetry": 0.63, "isotope": "17O", "quadrupole_coupling_size_MHz": 0.956, "highest_NQR_line_MHz": 0.269}, "O2": {"Vzz_1e21_V_per_m2": -1.43, "asymmetry": 0.21, "isotope": "17O", "quadrupole_coupling_size_MHz": 0.882, "highest_NQR_line_MHz": 0.262}, "O3": {"Vzz_1e21_V_per_m2": 1.27, "asymmetry": 0.88, "isotope": "17O", "quadrupole_coupling_size_MHz": 0.785, "highest_NQR_line_MHz": 0.212}, "O4": {"Vzz_1e21_V_per_m2": 2.75, "asymmetry": 0.05, "isotope": "17O", "quadrupole_coupling_size_MHz": 1.7, "highest_NQR_line_MHz": 0.511}, "O5": {"Vzz_1e21_V_per_m2": 2.23, "asymmetry": 0.52, "isotope": "17O", "quadrupole_coupling_size_MHz": 1.38, "highest_NQR_line_MHz": 0.395}, "O6": {"Vzz_1e21_V_per_m2": -1.82, "asymmetry": 0.62, "isotope": "17O", "quadrupole_coupling_size_MHz": 1.13, "highest_NQR_line_MHz": 0.318}}}, "ground_state": {"method": "r²SCAN", "program": "dft", "energy_above_hull_meV_per_atom": 0, "magnetic_order": "ferromagnetic", "kind_of_order_is_decided_in_this_method": false}, "notes_on_the_results": {"notes": ["In 10²¹ V/m², Vzz comes out as −16.7 (asymmetry 0.50) at Eu. That isn't given as a value, since the f shell isn't half full, and this calculation can't be relied on for which of its orbitals are filled.", "Where the asymmetry is near 1, Vzz's sign and axis say little.", "The remaining notes are on the crystal's structure and ground state.", "Its Eu has a moment of about 6 μB, which marks it as trivalent, or nearly so. The real trivalent ion has no moment in its ground state, since its orbital moment, which is left out here, cancels its spin. r²SCAN also puts its one empty majority-spin 4f level at or just above the Fermi level, which closes any real gap or makes it far too narrow.", "The magnetic order is undecided, since the lowest states are too close to rank with confidence."]}, "run_times": {"this_property": ["r²SCAN single point with electric field gradients (26 atoms, 96 k-points, spin-polarised): 53 s on 16 vCPUs (AMD EPYC)."]}}